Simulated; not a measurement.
{"series": "Core levels after adsorption of MeOH on the close-packed faces of bare metals", "what_changes": "the metal", "about": "These values are gathered from the members' own records, and the series may have further members that aren't given here. A pair of members is compared in the methods that have both. The methods disagree on it if two put it in opposite orders, each by more than any stated margin, and it's otherwise too close to tell if one is within that margin. Signs are counted likewise. A percentage is null where the mean size is within the margin. Agreement between methods doesn't show that they're right.", "quantities": [{"quantity": "O 1s binding energy from the Fermi level, in eV", "methods_and_checks": ["Plane-wave PAW DFT in VASP 6.6.1, as the difference of total energies with and without a core hole, corrected on a surface for the hole's periodic images. Each functional takes the same structure, which r²SCAN+rVV10 in our DFT code relaxed, mostly from a learned potential's proposal. Each element's binding energies are tied to one measured line, so the functionals' agreement on their size shows little, and it's their changes between members that test them. The runs have a frozen core, and on our test molecules r²SCAN's 2p shifts of Al, Si, P and S were on average 6 to 7% larger than all-electron PySCF's, by up to 0.6 eV, and some metals' were off by as large a share or more. A small shift whose initial- and final-state parts nearly cancel can be off by a larger one. A member with unlike atoms of an element gives the sort that its note names. Unless the quantity names an element, that atom can be of another element from one member to the next, as the one that binds comes first. Outside metals each face has its own zero, its vacuum level, so a change of binding energy between faces includes that of their potentials, and spectra wouldn't show it as it stands. Members can differ in their site and coverage, and their own records have the known errors."], "members": [{"member": "bare Al(111)", "note": "1s of O in MeOH, bonded to H and C, and to Al of the surface; its sort is unchecked against measurements", "r²SCAN": 534.17, "RPBE": 534.04, "PBEsol": 534.11}, {"member": "bare Co(0001)", "note": "1s of O in MeOH, bonded to H and C, and to Co of the surface", "r²SCAN": 533.13, "RPBE": 533.12, "PBEsol": 533.12}, {"member": "bare Mo(110)", "note": "1s of O in MeOH, bonded to H and C, and to Mo of the surface", "r²SCAN": 533.51, "RPBE": 533.46, "PBEsol": 533.49}, {"member": "bare Ru(0001)", "note": "1s of O in MeOH, bonded to H and C, and to Ru of the surface", "r²SCAN": 533.1, "RPBE": 533.06, "PBEsol": 533.05}, {"member": "bare Rh(111)", "note": "1s of O in MeOH, bonded to H and C, and to Rh of the surface", "r²SCAN": 533.0, "RPBE": 532.96, "PBEsol": 532.93}, {"member": "bare Pd(111)", "note": "1s of O in MeOH, bonded to H and C, and to Pd of the surface", "r²SCAN": 532.61, "RPBE": 532.59, "PBEsol": 532.55}, {"member": "bare Ta(110)", "note": "1s of O in MeOH, bonded to H and C, and to 2 Ta of the surface", "r²SCAN": 533.81, "RPBE": 533.78, "PBEsol": 533.87}, {"member": "bare W(110)", "note": "1s of O in MeOH, bonded to H and C, and to W of the surface; its sort is unchecked against measurements", "r²SCAN": 533.56, "RPBE": 533.55, "PBEsol": 533.6}, {"member": "bare Ir(111)", "note": "1s of O in MeOH, bonded to H and C, and to Ir of the surface", "r²SCAN": 532.93, "RPBE": 532.93, "PBEsol": 532.93}, {"member": "bare Pt(111)", "note": "1s of O in MeOH, bonded to H and C, and to Pt of the surface", "r²SCAN": 532.52, "RPBE": 532.55, "PBEsol": 532.53}], "agreement": {"margin": 0.1, "all methods": {"on_each_member's_sign": {"agree": 10, "disagree": 0}, "on_each_pair's_order": {"agree": 40, "disagree": 0, "too_close_to_tell": 5}}, "RPBE against r²SCAN": {"on_each_member's_sign": {"agree": 10, "disagree": 0}, "on_each_pair's_order": {"agree": 40, "disagree": 0, "too_close_to_tell": 5}, "mean_difference": -0.03, "mean_absolute_difference_as_percent_of_the_mean_size": 0.0, "mean_absolute_difference_in_changes_between_members_as_percent_of_their_mean_size": 7.3}, "PBEsol against r²SCAN": {"on_each_member's_sign": {"agree": 10, "disagree": 0}, "on_each_pair's_order": {"agree": 40, "disagree": 0, "too_close_to_tell": 5}, "mean_difference": -0.016, "mean_absolute_difference_as_percent_of_the_mean_size": 0.0, "mean_absolute_difference_in_changes_between_members_as_percent_of_their_mean_size": 8.5}}}, {"quantity": "shift from free MeOH's O bonded to H and C, in eV", "methods_and_checks": ["Plane-wave PAW DFT in VASP 6.6.1, as the difference of total energies with and without a core hole, corrected on a surface for the hole's periodic images. Each functional takes the same structure, which r²SCAN+rVV10 in our DFT code relaxed, mostly from a learned potential's proposal. Each element's binding energies are tied to one measured line, so the functionals' agreement on their size shows little, and it's their changes between members that test them. The runs have a frozen core, and on our test molecules r²SCAN's 2p shifts of Al, Si, P and S were on average 6 to 7% larger than all-electron PySCF's, by up to 0.6 eV, and some metals' were off by as large a share or more. A small shift whose initial- and final-state parts nearly cancel can be off by a larger one. A member with unlike atoms of an element gives the sort that its note names. Unless the quantity names an element, that atom can be of another element from one member to the next, as the one that binds comes first. Outside metals each face has its own zero, its vacuum level, so a change of binding energy between faces includes that of their potentials, and spectra wouldn't show it as it stands. Members can differ in their site and coverage, and their own records have the known errors."], "members": [{"member": "bare Al(111)", "note": "1s of O in MeOH, bonded to H and C, and to Al of the surface; counted from free MeOH's O bonded to H and C; its sort is unchecked against measurements", "r²SCAN": -0.86, "RPBE": -1.08, "PBEsol": -0.97}, {"member": "bare Co(0001)", "note": "1s of O in MeOH, bonded to H and C, and to Co of the surface; counted from free MeOH's O bonded to H and C", "r²SCAN": -0.96, "RPBE": -1.18, "PBEsol": -0.96}, {"member": "bare Mo(110)", "note": "1s of O in MeOH, bonded to H and C, and to Mo of the surface; counted from free MeOH's O bonded to H and C", "r²SCAN": -0.96, "RPBE": -1.18, "PBEsol": -0.95}, {"member": "bare Ru(0001)", "note": "1s of O in MeOH, bonded to H and C, and to Ru of the surface; counted from free MeOH's O bonded to H and C", "r²SCAN": -0.95, "RPBE": -1.16, "PBEsol": -0.95}, {"member": "bare Rh(111)", "note": "1s of O in MeOH, bonded to H and C, and to Rh of the surface; counted from free MeOH's O bonded to H and C", "r²SCAN": -0.97, "RPBE": -1.16, "PBEsol": -0.96}, {"member": "bare Pd(111)", "note": "1s of O in MeOH, bonded to H and C, and to Pd of the surface; counted from free MeOH's O bonded to H and C", "r²SCAN": -1.21, "RPBE": -1.42, "PBEsol": -1.23}, {"member": "bare Ta(110)", "note": "1s of O in MeOH, bonded to H and C, and to 2 Ta of the surface; counted from free MeOH's O bonded to H and C", "r²SCAN": -0.4, "RPBE": -0.65, "PBEsol": -0.43}, {"member": "bare W(110)", "note": "1s of O in MeOH, bonded to H and C, and to W of the surface; counted from free MeOH's O bonded to H and C; its sort is unchecked against measurements", "r²SCAN": -0.63, "RPBE": -0.86, "PBEsol": -0.66}, {"member": "bare Ir(111)", "note": "1s of O in MeOH, bonded to H and C, and to Ir of the surface; counted from free MeOH's O bonded to H and C", "r²SCAN": -0.61, "RPBE": -0.8, "PBEsol": -0.61}, {"member": "bare Pt(111)", "note": "1s of O in MeOH, bonded to H and C, and to Pt of the surface; counted from free MeOH's O bonded to H and C", "r²SCAN": -0.8, "RPBE": -1.0, "PBEsol": -0.81}], "agreement": {"margin": 0.1, "all methods": {"on_each_member's_sign": {"agree": 10, "disagree": 0}, "on_each_pair's_order": {"agree": 33, "disagree": 0, "too_close_to_tell": 12}}, "RPBE against r²SCAN": {"on_each_member's_sign": {"agree": 10, "disagree": 0}, "on_each_pair's_order": {"agree": 33, "disagree": 0, "too_close_to_tell": 12}, "mean_difference": -0.214, "mean_absolute_difference_as_percent_of_the_mean_size": 25.6, "mean_absolute_difference_in_changes_between_members_as_percent_of_their_mean_size": 8.0}, "PBEsol against r²SCAN": {"on_each_member's_sign": {"agree": 10, "disagree": 0}, "on_each_pair's_order": {"agree": 33, "disagree": 0, "too_close_to_tell": 12}, "mean_difference": -0.018, "mean_absolute_difference_as_percent_of_the_mean_size": 2.6, "mean_absolute_difference_in_changes_between_members_as_percent_of_their_mean_size": 13.1}}}, {"quantity": "C 1s binding energy from the Fermi level, in eV", "methods_and_checks": ["Plane-wave PAW DFT in VASP 6.6.1, as the difference of total energies with and without a core hole, corrected on a surface for the hole's periodic images. Each functional takes the same structure, which r²SCAN+rVV10 in our DFT code relaxed, mostly from a learned potential's proposal. Each element's binding energies are tied to one measured line, so the functionals' agreement on their size shows little, and it's their changes between members that test them. The runs have a frozen core, and on our test molecules r²SCAN's 2p shifts of Al, Si, P and S were on average 6 to 7% larger than all-electron PySCF's, by up to 0.6 eV, and some metals' were off by as large a share or more. A small shift whose initial- and final-state parts nearly cancel can be off by a larger one. A member with unlike atoms of an element gives the sort that its note names. Unless the quantity names an element, that atom can be of another element from one member to the next, as the one that binds comes first. Outside metals each face has its own zero, its vacuum level, so a change of binding energy between faces includes that of their potentials, and spectra wouldn't show it as it stands. Members can differ in their site and coverage, and their own records have the known errors."], "members": [{"member": "bare Al(111)", "note": "1s of C in MeOH, bonded to 3 H and O; its sort is unchecked against measurements", "r²SCAN": 287.23, "RPBE": 287.06, "PBEsol": 287.02}, {"member": "bare Co(0001)", "note": "1s of C in MeOH, bonded to 3 H and O", "r²SCAN": 286.34, "RPBE": 286.32, "PBEsol": 286.19}, {"member": "bare Mo(110)", "note": "1s of C in MeOH, bonded to 3 H and O", "r²SCAN": 286.64, "RPBE": 286.55, "PBEsol": 286.45}, {"member": "bare Ru(0001)", "note": "1s of C in MeOH, bonded to 3 H and O", "r²SCAN": 286.24, "RPBE": 286.16, "PBEsol": 286.01}, {"member": "bare Rh(111)", "note": "1s of C in MeOH, bonded to 3 H and O", "r²SCAN": 286.17, "RPBE": 286.09, "PBEsol": 285.93}, {"member": "bare Pd(111)", "note": "1s of C in MeOH, bonded to 3 H and O", "r²SCAN": 285.91, "RPBE": 285.85, "PBEsol": 285.7}, {"member": "bare Ta(110)", "note": "1s of C in MeOH, bonded to 3 H and O", "r²SCAN": 286.52, "RPBE": 286.41, "PBEsol": 286.36}, {"member": "bare W(110)", "note": "1s of C in MeOH, bonded to 3 H and O; its sort is unchecked against measurements", "r²SCAN": 286.58, "RPBE": 286.51, "PBEsol": 286.44}, {"member": "bare Ir(111)", "note": "1s of C in MeOH, bonded to 3 H and O", "r²SCAN": 286.0, "RPBE": 285.96, "PBEsol": 285.83}, {"member": "bare Pt(111)", "note": "1s of C in MeOH, bonded to 3 H and O", "r²SCAN": 285.73, "RPBE": 285.73, "PBEsol": 285.59}], "agreement": {"margin": 0.1, "all methods": {"on_each_member's_sign": {"agree": 10, "disagree": 0}, "on_each_pair's_order": {"agree": 37, "disagree": 0, "too_close_to_tell": 8}}, "RPBE against r²SCAN": {"on_each_member's_sign": {"agree": 10, "disagree": 0}, "on_each_pair's_order": {"agree": 39, "disagree": 0, "too_close_to_tell": 6}, "mean_difference": -0.072, "mean_absolute_difference_as_percent_of_the_mean_size": 0.0, "mean_absolute_difference_in_changes_between_members_as_percent_of_their_mean_size": 10.9}, "PBEsol against r²SCAN": {"on_each_member's_sign": {"agree": 10, "disagree": 0}, "on_each_pair's_order": {"agree": 38, "disagree": 0, "too_close_to_tell": 7}, "mean_difference": -0.184, "mean_absolute_difference_as_percent_of_the_mean_size": 0.1, "mean_absolute_difference_in_changes_between_members_as_percent_of_their_mean_size": 8.8}}}, {"quantity": "shift from free MeOH's C bonded to 3 H and O, in eV", "methods_and_checks": ["Plane-wave PAW DFT in VASP 6.6.1, as the difference of total energies with and without a core hole, corrected on a surface for the hole's periodic images. Each functional takes the same structure, which r²SCAN+rVV10 in our DFT code relaxed, mostly from a learned potential's proposal. Each element's binding energies are tied to one measured line, so the functionals' agreement on their size shows little, and it's their changes between members that test them. The runs have a frozen core, and on our test molecules r²SCAN's 2p shifts of Al, Si, P and S were on average 6 to 7% larger than all-electron PySCF's, by up to 0.6 eV, and some metals' were off by as large a share or more. A small shift whose initial- and final-state parts nearly cancel can be off by a larger one. A member with unlike atoms of an element gives the sort that its note names. Unless the quantity names an element, that atom can be of another element from one member to the next, as the one that binds comes first. Outside metals each face has its own zero, its vacuum level, so a change of binding energy between faces includes that of their potentials, and spectra wouldn't show it as it stands. Members can differ in their site and coverage, and their own records have the known errors."], "members": [{"member": "bare Al(111)", "note": "1s of C in MeOH, bonded to 3 H and O; counted from free MeOH's C bonded to 3 H and O; its sort is unchecked against measurements", "r²SCAN": -1.21, "RPBE": -1.41, "PBEsol": -1.36}, {"member": "bare Co(0001)", "note": "1s of C in MeOH, bonded to 3 H and O; counted from free MeOH's C bonded to 3 H and O", "r²SCAN": -1.15, "RPBE": -1.33, "PBEsol": -1.18}, {"member": "bare Mo(110)", "note": "1s of C in MeOH, bonded to 3 H and O; counted from free MeOH's C bonded to 3 H and O", "r²SCAN": -1.22, "RPBE": -1.44, "PBEsol": -1.29}, {"member": "bare Ru(0001)", "note": "1s of C in MeOH, bonded to 3 H and O; counted from free MeOH's C bonded to 3 H and O", "r²SCAN": -1.22, "RPBE": -1.41, "PBEsol": -1.29}, {"member": "bare Rh(111)", "note": "1s of C in MeOH, bonded to 3 H and O; counted from free MeOH's C bonded to 3 H and O", "r²SCAN": -1.2, "RPBE": -1.37, "PBEsol": -1.26}, {"member": "bare Pd(111)", "note": "1s of C in MeOH, bonded to 3 H and O; counted from free MeOH's C bonded to 3 H and O", "r²SCAN": -1.31, "RPBE": -1.51, "PBEsol": -1.38}, {"member": "bare Ta(110)", "note": "1s of C in MeOH, bonded to 3 H and O; counted from free MeOH's C bonded to 3 H and O", "r²SCAN": -1.1, "RPBE": -1.36, "PBEsol": -1.24}, {"member": "bare W(110)", "note": "1s of C in MeOH, bonded to 3 H and O; counted from free MeOH's C bonded to 3 H and O; its sort is unchecked against measurements", "r²SCAN": -1.01, "RPBE": -1.24, "PBEsol": -1.12}, {"member": "bare Ir(111)", "note": "1s of C in MeOH, bonded to 3 H and O; counted from free MeOH's C bonded to 3 H and O", "r²SCAN": -0.94, "RPBE": -1.12, "PBEsol": -1.01}, {"member": "bare Pt(111)", "note": "1s of C in MeOH, bonded to 3 H and O; counted from free MeOH's C bonded to 3 H and O", "r²SCAN": -0.99, "RPBE": -1.17, "PBEsol": -1.06}], "agreement": {"margin": 0.1, "all methods": {"on_each_member's_sign": {"agree": 10, "disagree": 0}, "on_each_pair's_order": {"agree": 22, "disagree": 0, "too_close_to_tell": 23}}, "RPBE against r²SCAN": {"on_each_member's_sign": {"agree": 10, "disagree": 0}, "on_each_pair's_order": {"agree": 22, "disagree": 0, "too_close_to_tell": 23}, "mean_difference": -0.201, "mean_absolute_difference_as_percent_of_the_mean_size": 17.7, "mean_absolute_difference_in_changes_between_members_as_percent_of_their_mean_size": 22.4}, "PBEsol against r²SCAN": {"on_each_member's_sign": {"agree": 10, "disagree": 0}, "on_each_pair's_order": {"agree": 23, "disagree": 0, "too_close_to_tell": 22}, "mean_difference": -0.084, "mean_absolute_difference_as_percent_of_the_mean_size": 7.4, "mean_absolute_difference_in_changes_between_members_as_percent_of_their_mean_size": 28.9}}}, {"quantity": "shift from the substrate's own line, of a surface atom that the species has changed, in eV", "methods_and_checks": ["Plane-wave PAW DFT in VASP 6.6.1, as the difference of total energies with and without a core hole, corrected on a surface for the hole's periodic images. Each functional takes the same structure, which r²SCAN+rVV10 in our DFT code relaxed, mostly from a learned potential's proposal. Each element's binding energies are tied to one measured line, so the functionals' agreement on their size shows little, and it's their changes between members that test them. The runs have a frozen core, and on our test molecules r²SCAN's 2p shifts of Al, Si, P and S were on average 6 to 7% larger than all-electron PySCF's, by up to 0.6 eV, and some metals' were off by as large a share or more. A small shift whose initial- and final-state parts nearly cancel can be off by a larger one. A member with unlike atoms of an element gives the sort that its note names. Unless the quantity names an element, that atom can be of another element from one member to the next, as the one that binds comes first. Outside metals each face has its own zero, its vacuum level, so a change of binding energy between faces includes that of their potentials, and spectra wouldn't show it as it stands. Members can differ in their site and coverage, and their own records have the known errors."], "members": [{"member": "bare Al(111)", "note": "2p3/2 of surface Al bonded to 9 Al, and to O of the species; its sort is unchecked against measurements", "r²SCAN": 0.53, "RPBE": 0.54, "PBEsol": 0.52}, {"member": "bare Co(0001)", "note": "2p3/2 of surface Co bonded to 9 Co, and to O of the species; its own record has a doubt", "r²SCAN": -0.1, "RPBE": -0.14, "PBEsol": -0.13}, {"member": "bare Mo(110)", "note": "3d5/2 of surface Mo bonded to 10 Mo, and to O of the species", "r²SCAN": 0.01, "RPBE": -0.03, "PBEsol": -0.01}, {"member": "bare Ru(0001)", "note": "3d5/2 of surface Ru bonded to 9 Ru, and to O of the species", "r²SCAN": -0.16, "RPBE": -0.17, "PBEsol": -0.13}, {"member": "bare Rh(111)", "note": "3d5/2 of surface Rh bonded to 9 Rh, and to O of the species", "r²SCAN": -0.17, "RPBE": -0.21, "PBEsol": -0.19}, {"member": "bare Pd(111)", "note": "3d5/2 of surface Pd bonded to 9 Pd, and to O of the species", "r²SCAN": -0.11, "RPBE": -0.14, "PBEsol": -0.13}, {"member": "bare Ta(110)", "note": "4f7/2 of surface Ta bonded to 10 Ta, and to O of the species", "r²SCAN": 0.52, "RPBE": 0.49, "PBEsol": 0.5}, {"member": "bare W(110)", "note": "4f7/2 of surface W bonded to 10 W, and to O of the species; its sort is unchecked against measurements", "r²SCAN": 0.02, "RPBE": 0.02, "PBEsol": 0.03}, {"member": "bare Ir(111)", "note": "4f7/2 of surface Ir bonded to 9 Ir, and to O of the species", "r²SCAN": -0.15, "RPBE": -0.17, "PBEsol": -0.15}, {"member": "bare Pt(111)", "note": "4f7/2 of surface Pt bonded to 9 Pt, and to O of the species", "r²SCAN": -0.08, "RPBE": -0.12, "PBEsol": -0.1}], "agreement": {"margin": 0.1, "all methods": {"on_each_member's_sign": {"agree": 6, "disagree": 0, "too_close_to_tell": 4}, "on_each_pair's_order": {"agree": 26, "disagree": 0, "too_close_to_tell": 19}}, "RPBE against r²SCAN": {"on_each_member's_sign": {"agree": 6, "disagree": 0, "too_close_to_tell": 4}, "on_each_pair's_order": {"agree": 26, "disagree": 0, "too_close_to_tell": 19}, "mean_difference": -0.024, "mean_absolute_difference_as_percent_of_the_mean_size": 14.1, "mean_absolute_difference_in_changes_between_members_as_percent_of_their_mean_size": 7.6}, "PBEsol against r²SCAN": {"on_each_member's_sign": {"agree": 6, "disagree": 0, "too_close_to_tell": 4}, "on_each_pair's_order": {"agree": 26, "disagree": 0, "too_close_to_tell": 19}, "mean_difference": -0.01, "mean_absolute_difference_as_percent_of_the_mean_size": 9.7, "mean_absolute_difference_in_changes_between_members_as_percent_of_their_mean_size": 7.2}}}]}